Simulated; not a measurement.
{"material": "Pt5CdP", "space_group": "P4/mmm (123)", "method": "Plane-wave PAW DFT in our DFT code, on a perfect, fully ordered crystal, which may really be disordered, or stable only at another pressure or temperature. The main method, r²SCAN, relaxed it at 0 K within its space group, and searched its primitive cell for a lower electronic or magnetic state. Its Fermi surface is in r²SCAN, PBEsol, LAK (the meta-GGA of Lebeda, Aschebrock and Kümmel), HSE06 and r²SCAN with spin–orbit coupling, all from that structure and any moments, with no further search. Spin–orbit coupling is left out unless it's named. The interpolated bands were cut into sheets at a row of energies, for a thermal mean at 295 K, and Chambers's formula was summed over the electrons' semiclassical orbits on them, without magnetic breakdown. Except in any section on phonons, the scattering isn't calculated. Every state is assumed to have either the same mean free path λ or the same relaxation time, whose size then cancels from the weak-field Hall coefficient. In r²SCAN, LAK and HSE06 the sheets are the program's coarser ones, since the run with the usual ones failed. The Hall tensors for assumed scattering in r²SCAN, LAK and HSE06, at 295 K, and any bands' parts of them, come instead from further runs, in which our own code summed the weak-field limit of Chambers's formula over the sheets' triangles, with no orbits. Those sheets were cut at the usual accuracy, though in r²SCAN, LAK and HSE06 without the program's optional refinement.", "definitions": "The Hall tensor R is that of E = (R B) × J, and is negative for electrons. Its mean is a third of its trace. The Hall density is 1/|eR|, from that mean, and counts the carriers only for a single round pocket. ρλ is the resistivity times an equal path, and its mean is that of the mean conductivity. The Hall mobility is the size of the mean R over the mean resistivity, so in an anisotropic metal it mixes directions. It's left out where the anisotropy is extreme, or puts it above the mobility for every choice of axes. The ballistic conductance is per area of the named plane. x lies along a, y in the plane of a and b, and z at right angles to both.", "tests": "Our tests, as shares of a Hall tensor's largest component (or of 0.5e-10 m³/C, if that is more), for assumed scattering: in the main method, finer meshes and sheets moved about 4,000 metals' tensors at 0 K by a median 0.3%, about one in 100 by over 10%, and the worst by 56%. Our own sum over the triangles stands in for the orbits where the usual sheets failed, where ρλ differs over tenfold between directions, or where the tensors at 0 and 295 K lie very far apart. In PBEsol, VASP with BoltzTraP2 repeated 131 cells of up to 8 atoms within a median 2.5% for equal paths and 5% for equal times, though a tenth were over about 20% off, and the worst 73%. The finer settings moved the mean transverse magnetoresistance at 100 T nm by a median 0.3% of itself and up to 20%, where it's over 0.001%. HSE06's k-mesh is twice as coarse as the others', and neither it nor the phonons' meshes were tested.", "lab_check": "Our Hall coefficients missed their lab check, which was fixed beforehand for equal paths. In 15 nonmagnetic compounds at room temperature, two of them silicides and none an aluminide, the main method's differed from the measured ones by a median 59%, with one sign wrong, and 5 of 14 elements' signs were wrong too. For equal times the compounds' differed by 57%, with no sign wrong. With the phonons' own scattering they differed by 39%, with no sign wrong, in the 14 that gave a value. Most of the measurements are of films or were read off figures, and three doubtful ones were left out. Other studies of three of our worst misses, which we looked for only afterwards, differ from those used by up to tenfold and lie nearer to ours, so these figures may overstate our errors up to twofold.", "series": ["Crystals in P4/mmm with 1 P, 1+4 Pt and 1 X in the primitive cell: Hall coefficients"], "doubts": ["Some of these results are doubtful; see the notes after them."], "with_the_phonons'_scattering": "Its phonons weren't calculated, so its stability is unchecked too.", "Hall_coefficient_at_295_K_for_assumed_scattering_1e-10_m3_C": {"r²SCAN": {"equal_mean_free_paths": {"field along a": 5.3, "field along c": 2.08, "mean": 4.23}, "equal_relaxation_times": {"field along a": 3.28, "field along c": -0.182, "mean": 2.12}}, "PBEsol": {"equal_mean_free_paths": {"field along a": 5.51, "field along c": 1.83, "mean": 4.28}, "equal_relaxation_times": {"field along a": 3.87, "field along c": -0.191, "mean": 2.51}}, "LAK": {"equal_mean_free_paths": {"field along a": 4.84, "field along c": 2.35, "mean": 4.01}, "equal_relaxation_times": {"field along a": 2.56, "field along c": 0.093, "mean": 1.74}}, "HSE06": {"equal_mean_free_paths": {"field along a": 4.43, "field along c": 2.46, "mean": 3.77}, "equal_relaxation_times": {"field along a": 2.01, "field along c": 0.336, "mean": 1.45}}, "r²SCAN with spin–orbit coupling": {"equal_mean_free_paths": {"field along a": 6.03, "field along c": 2.4, "mean": 4.82}, "equal_relaxation_times": {"field along a": 3.99, "field along c": -0.672, "mean": 2.44}}}, "its_mean_for_equal_paths": {"sign": "All 5 methods with a value have it positive, though they share that assumption.", "range_across_methods_1e-10_m3_C": 1.05, "as_percent_of_their_mean_size": 25.0}, "from_that_mean": {"r²SCAN": {"sign": "as of holes", "Hall_density_1e22_per_cm3": 1.48, "Hall_density_per_atom": 0.232, "Hall_mobility_for_each_nm_of_path_cm2_V_s": 2.72}, "PBEsol": {"sign": "as of holes", "Hall_density_1e22_per_cm3": 1.46, "Hall_density_per_atom": 0.229, "Hall_mobility_for_each_nm_of_path_cm2_V_s": 2.81}, "LAK": {"sign": "as of holes", "Hall_density_1e22_per_cm3": 1.56, "Hall_density_per_atom": 0.244, "Hall_mobility_for_each_nm_of_path_cm2_V_s": 2.53}, "HSE06": {"sign": "as of holes", "Hall_density_1e22_per_cm3": 1.65, "Hall_density_per_atom": 0.26, "Hall_mobility_for_each_nm_of_path_cm2_V_s": 2.29}, "r²SCAN with spin–orbit coupling": {"sign": "as of holes", "Hall_density_1e22_per_cm3": 1.29, "Hall_density_per_atom": 0.203, "Hall_mobility_for_each_nm_of_path_cm2_V_s": 2.79}}, "by_band_in_r²SCAN_for_equal_paths": {"about": "The bands near the Fermi level, upwards in energy, but for those with next to no part. Two that a screw axis sticks together on a face of the zone count as one.", "bands": [{"percent_of_the_conductivity": 1.9, "part_of_the_mean_Hall_coefficient_1e-10_m3_C": 0.345}, {"percent_of_the_conductivity": 8.5, "part_of_the_mean_Hall_coefficient_1e-10_m3_C": 0.836}, {"percent_of_the_conductivity": 19.2, "part_of_the_mean_Hall_coefficient_1e-10_m3_C": 1.73}, {"percent_of_the_conductivity": 68.3, "part_of_the_mean_Hall_coefficient_1e-10_m3_C": 2.08}, {"percent_of_the_conductivity": 2.1, "part_of_the_mean_Hall_coefficient_1e-10_m3_C": -0.765}]}, "magnetoresistance": {"about": "The rise of the resistivity in a field, in % and to no finer than 0.001, for equal paths. It depends only on the field times the path. A mean is over fields and currents along x, y and z. These values have no lab check.", "transverse_mean": {"r²SCAN": {"100 T nm": 1.5, "1000 T nm": 34.0}, "PBEsol": {"100 T nm": 1.4, "1000 T nm": 33.0}, "LAK": {"100 T nm": 1.6, "1000 T nm": 35.0}, "HSE06": {"100 T nm": 1.6, "1000 T nm": 34.0}, "r²SCAN with spin–orbit coupling": {"100 T nm": 1.0, "1000 T nm": 30.0}}, "longitudinal_mean": {"r²SCAN": {"100 T nm": 0.47, "1000 T nm": 13.0}, "PBEsol": {"100 T nm": 0.43, "1000 T nm": 13.0}, "LAK": {"100 T nm": 0.54, "1000 T nm": 13.0}, "HSE06": {"100 T nm": 0.58, "1000 T nm": 13.0}, "r²SCAN with spin–orbit coupling": {"100 T nm": 0.3, "1000 T nm": 11.0}}, "in_r²SCAN_at_100_T_nm": {"field along x": {"current along x": 0.54, "current along y": 0.9, "current along z": 2.9}, "field along y": {"current along x": 0.9, "current along y": 0.54, "current along z": 2.9}, "field along z": {"current along x": 0.65, "current along y": 0.65, "current along z": 0.34}}}, "Fermi_surface": {"r²SCAN": {"rho_lambda_1e-16_ohm_m2": {"along a": 15.7, "along c": 15.3, "mean": 15.5}, "mean_speed_1e5_m_s": 6.09, "ballistic_conductance_1e15_S_m2": {"(001)": 0.454, "(100)": 0.471, "(110)": 0.47, "(101)": 0.483, "(111)": 0.484}}, "PBEsol": {"rho_lambda_1e-16_ohm_m2": {"along a": 15.5, "along c": 14.8, "mean": 15.3}, "mean_speed_1e5_m_s": 5.62, "ballistic_conductance_1e15_S_m2": {"(001)": 0.465, "(100)": 0.476, "(110)": 0.476, "(101)": 0.492, "(111)": 0.492}}, "LAK": {"rho_lambda_1e-16_ohm_m2": {"along a": 15.8, "along c": 16.0, "mean": 15.9}, "mean_speed_1e5_m_s": 6.4, "ballistic_conductance_1e15_S_m2": {"(001)": 0.437, "(100)": 0.467, "(110)": 0.465, "(101)": 0.474, "(111)": 0.477}}, "HSE06": {"rho_lambda_1e-16_ohm_m2": {"along a": 16.3, "along c": 17.1, "mean": 16.5}, "mean_speed_1e5_m_s": 7.55, "ballistic_conductance_1e15_S_m2": {"(001)": 0.412, "(100)": 0.451, "(110)": 0.45, "(101)": 0.457, "(111)": 0.46}}, "r²SCAN with spin–orbit coupling": {"rho_lambda_1e-16_ohm_m2": {"along a": 16.6, "along c": 19.0, "mean": 17.3}, "mean_speed_1e5_m_s": 5.27, "ballistic_conductance_1e15_S_m2": {"(001)": 0.379, "(100)": 0.438, "(110)": 0.441, "(101)": 0.437, "(111)": 0.445}}}, "at_0_K": {"Hall_coefficient_1e-10_m3_C": {"r²SCAN": {"equal_mean_free_paths": {"field along a": 5.44, "field along c": 1.96, "mean": 4.28}, "equal_relaxation_times": {"field along a": 3.41, "field along c": -0.266, "mean": 2.18}}}, "largest_change_of_a_component_with_finer_meshes_and_sheets_in_r²SCAN": {"equal_mean_free_paths": {"1e-10_m3_C": 0.014, "percent_of_the_largest_component": 0.3}, "equal_relaxation_times": {"1e-10_m3_C": 0.007, "percent_of_the_largest_component": 0.2}}}, "copper_calculated_likewise": {"Hall_coefficient_at_295_K_1e-10_m3_C": {"with_the_phonons'_scattering": {"r²SCAN": -0.399, "PBEsol": -0.389, "RPBE": -0.477}, "equal_mean_free_paths": {"r²SCAN": -0.357, "PBEsol": -0.358, "LAK": -0.35, "HSE06": -0.375}, "equal_relaxation_times": {"r²SCAN": -0.452, "PBEsol": -0.453, "LAK": -0.444, "HSE06": -0.472}}, "transverse_magnetoresistance_at_100_T_nm_percent": {"r²SCAN": 0.027, "PBEsol": 0.027, "LAK": 0.027, "HSE06": 0.028}}, "structure_in_r²SCAN": {"conventional_cell": {"lengths_A": [3.9354, 3.9354, 7.0997], "angles_deg": [90.0, 90.0, 90.0]}, "primitive_vectors_A": [[3.9354, 0.0, 0.0], [0.0, 3.9354, 0.0], [0.0, 0.0, 7.0997]], "fractional_sites": [["Pt", 0.0, 0.0, 0.0], ["Pt", 0.0, 0.5, 0.2989], ["Pt", 0.5, 0.0, 0.2989], ["Pt", 0.0, 0.5, 0.7011], ["Pt", 0.5, 0.0, 0.7011], ["Cd", 0.5, 0.5, 0.0], ["P", 0.0, 0.0, 0.5]]}, "notes_on_the_results": {"doubts": ["In HSE06 the program warned of a possible lower state, with a gap or unpaired spins, though true metals can get that warning too. None was searched for.", "For a field along at least one axis, the Hall coefficient's sign depends on the scattering."]}, "run_times": ["r²SCAN relaxation of the crystal, with a search for lower electronic states, in our DFT code (7 atoms): 76 s on 32 vCPUs (AMD EPYC).", "r²SCAN Fermi sheets at 295 K, with their orbits in a magnetic field, in our DFT code, in which at least one calculation stopped for want of memory: 101 s on 16 vCPUs (Intel Xeon).", "r²SCAN Fermi sheets at 295 K, with their orbits in a magnetic field, in our DFT code (7 atoms): 41 s on 16 vCPUs (Intel Xeon).", "r²SCAN Fermi sheets at 0 K, with their orbits in a magnetic field, in our DFT code, 2 runs (7 atoms): 67 to 122 s each on 16 vCPUs (Intel Xeon).", "PBEsol Fermi sheets at 295 K, with their orbits in a magnetic field, in our DFT code (7 atoms): 326 s on 16 vCPUs (Intel Xeon).", "LAK Fermi sheets at 295 K, with their orbits in a magnetic field, in our DFT code, in which at least one calculation stopped for want of memory: 132 s on 16 vCPUs (Intel Xeon).", "LAK Fermi sheets at 295 K, with their orbits in a magnetic field, in our DFT code (7 atoms): 32 s on 16 vCPUs (Intel Xeon).", "HSE06 Fermi sheets at 295 K, with their orbits in a magnetic field, in our DFT code, in which at least one calculation stopped for want of memory: 123 s on 16 vCPUs (AMD EPYC 9755).", "HSE06 Fermi sheets at 295 K, with their orbits in a magnetic field, in our DFT code (7 atoms): 56 s on 16 vCPUs (AMD EPYC 9755).", "r²SCAN with spin–orbit coupling Fermi sheets at 295 K, with their orbits in a magnetic field, in our DFT code (7 atoms): 354 s on 16 vCPUs (Intel Xeon).", "r²SCAN Fermi sheets at 295 K, for the sum over their triangles, in our DFT code (7 atoms): 30 s on 16 vCPUs (AMD EPYC).", "LAK Fermi sheets at 295 K, for the sum over their triangles, in our DFT code (7 atoms): 33 s on 16 vCPUs (AMD EPYC).", "HSE06 Fermi sheets at 295 K, for the sum over their triangles, in our DFT code (7 atoms): 58 s on 16 vCPUs (Intel Xeon)."]}